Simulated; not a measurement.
{"series": "A film of tetragonal (P4mm) BaTiO₃ (001), 17 cation planes thick, ending in BaO, at the polar bulk's lattice, between two like electrodes, with Pb in place of all the outermost cations at the top face", "what_changes": "both electrodes", "about": "These values are gathered from the members' own records, and the series may have further members that aren't given here. A pair of members is compared in the methods that have both. The methods disagree on it if two put it in opposite orders, each by more than any stated margin, and it's otherwise too close to tell if one is within that margin. Signs are counted likewise. A percentage is null where the mean size is within the margin. Agreement between methods doesn't show that they're right.", "quantities": [{"quantity": "the electron barrier at the top electrode, with the polarisation pointing towards it, with HSE06's band edges, in eV", "methods_and_checks": ["Each is a shorted, periodic stack at 0 K, relaxed in r²SCAN+rVV10 in VASP from one domain, with interfaces that the learned potential PET-MAD proposed. The other methods are single points on that structure. The electrodes are strained onto the film, by amounts and in cells that can differ between members. An alloy is one ordered arrangement. A stack with an electrode of pure Fe, Co or Ni has collinear spin, and any other has no spin, even if it's magnetic. A barrier is the distance from the Fermi level to the film's band edge, extrapolated to its outermost cations along the straight line of the electrostatic potential at its middle's atoms, whose slope is the field. In a polar (001) fluorite that line is fitted with a tail from each face, which falls to 31% a plane, so its field is the one that the middle would have without the faces' distortions. The values with HSE06's edges are r²SCAN+rVV10's, moved by HSE06's shift of the edge in the film's bulk, so for one bulk their changes are r²SCAN+rVV10's own. These ideal interfaces miss our marks against measured ones, which are rough, oxidised and full of defects. Our 52 barriers with HSE06's edges are a mean of 0.6 eV (28%) off, counting three that we couldn't calculate as wholly wrong, and their changes between electrodes 0.47 eV (94%), with 71% of signs right. In GaN the Fermi level always came out too near the valence band, by up to 1.2 eV. In our own tests, HSE06 in the whole stack differed from its edges alone by a mean of 0.15 eV, and by up to 0.7 (25%). An electrode twice as thick moved two stacks' barriers by up to 0.07 eV (3%), and Quantum ESPRESSO matched VASP's PBEsol barriers to a mean of 0.01 eV (under 1%). Faces of nearly the same energy can have very different barriers, and the search can miss a lower one. Between HfO₂, Hf₀.₅Zr₀.₅O₂ and ZrO₂ on one electrode, beyond the usual shift between those films, 30% of the barriers differed by over 0.25 eV (14% of their mean), and the worst by 2.5 eV, which can reverse the change on switching. So such a difference may come from the face that was found, and not from the film or electrode."], "members": [{"member": "Pt(001)", "note": "Its cell has 16 Å², with an electrode strained by up to 1%.", "HSE06's edges on r²SCAN+rVV10's line-up": 0.99}, {"member": "RuO₂-ended SrRuO₃(001)", "note": "Its cell has 16 Å², with an electrode strained by up to 1%. It has doubts on spin, carriers that may spill into the film in r²SCAN+rVV10 and a band edge that may pin a lower method.", "HSE06's edges on r²SCAN+rVV10's line-up": 0.75}]}, {"quantity": "the electron barrier at the top electrode, with the polarisation pointing towards it, in eV", "methods_and_checks": ["Each is a shorted, periodic stack at 0 K, relaxed in r²SCAN+rVV10 in VASP from one domain, with interfaces that the learned potential PET-MAD proposed. The other methods are single points on that structure. The electrodes are strained onto the film, by amounts and in cells that can differ between members. An alloy is one ordered arrangement. A stack with an electrode of pure Fe, Co or Ni has collinear spin, and any other has no spin, even if it's magnetic. A barrier is the distance from the Fermi level to the film's band edge, extrapolated to its outermost cations along the straight line of the electrostatic potential at its middle's atoms, whose slope is the field. In a polar (001) fluorite that line is fitted with a tail from each face, which falls to 31% a plane, so its field is the one that the middle would have without the faces' distortions. These ideal interfaces miss our marks against measured ones, which are rough, oxidised and full of defects. Our 52 barriers with HSE06's edges are a mean of 0.6 eV (28%) off, counting three that we couldn't calculate as wholly wrong, and their changes between electrodes 0.47 eV (94%), with 71% of signs right. In GaN the Fermi level always came out too near the valence band, by up to 1.2 eV. In our own tests, HSE06 in the whole stack differed from its edges alone by a mean of 0.15 eV, and by up to 0.7 (25%). An electrode twice as thick moved two stacks' barriers by up to 0.07 eV (3%), and Quantum ESPRESSO matched VASP's PBEsol barriers to a mean of 0.01 eV (under 1%). Faces of nearly the same energy can have very different barriers, and the search can miss a lower one. Between HfO₂, Hf₀.₅Zr₀.₅O₂ and ZrO₂ on one electrode, beyond the usual shift between those films, 30% of the barriers differed by over 0.25 eV (14% of their mean), and the worst by 2.5 eV, which can reverse the change on switching. So such a difference may come from the face that was found, and not from the film or electrode."], "members": [{"member": "Pt(001)", "note": "Its cell has 16 Å², with an electrode strained by up to 1%.", "r²SCAN+rVV10": 0.59, "PBEsol": 0.42, "LDA": 0.36, "RPBE": 0.46, "TASK": 0.81}, {"member": "RuO₂-ended SrRuO₃(001)", "note": "Its cell has 16 Å², with an electrode strained by up to 1%. It has doubts on spin, carriers that may spill into the film in r²SCAN+rVV10 and a band edge that may pin a lower method.", "r²SCAN+rVV10": 0.36, "PBEsol": 0.13, "LDA": 0.09, "RPBE": 0.19, "TASK": 0.5}], "agreement": {"margin": 0.05, "all methods": {"on_each_member's_sign": {"agree": 2, "disagree": 0}, "on_each_pair's_order": {"agree": 1, "disagree": 0}}, "PBEsol against r²SCAN+rVV10": {"on_each_member's_sign": {"agree": 2, "disagree": 0}, "on_each_pair's_order": {"agree": 1, "disagree": 0}, "mean_difference": -0.2, "mean_absolute_difference_as_percent_of_the_mean_size": 42.1, "mean_absolute_difference_in_changes_between_members_as_percent_of_their_mean_size": 26.1}, "LDA against r²SCAN+rVV10": {"on_each_member's_sign": {"agree": 2, "disagree": 0}, "on_each_pair's_order": {"agree": 1, "disagree": 0}, "mean_difference": -0.25, "mean_absolute_difference_as_percent_of_the_mean_size": 52.6, "mean_absolute_difference_in_changes_between_members_as_percent_of_their_mean_size": 17.4}, "RPBE against r²SCAN+rVV10": {"on_each_member's_sign": {"agree": 2, "disagree": 0}, "on_each_pair's_order": {"agree": 1, "disagree": 0}, "mean_difference": -0.15, "mean_absolute_difference_as_percent_of_the_mean_size": 31.6, "mean_absolute_difference_in_changes_between_members_as_percent_of_their_mean_size": 17.4}, "TASK against r²SCAN+rVV10": {"on_each_member's_sign": {"agree": 2, "disagree": 0}, "on_each_pair's_order": {"agree": 1, "disagree": 0}, "mean_difference": 0.18, "mean_absolute_difference_as_percent_of_the_mean_size": 37.9, "mean_absolute_difference_in_changes_between_members_as_percent_of_their_mean_size": 34.8}}}, {"quantity": "the electron barrier at the top electrode, with the polarisation pointing away from it, with HSE06's band edges, in eV", "methods_and_checks": ["Each is a shorted, periodic stack at 0 K, relaxed in r²SCAN+rVV10 in VASP from one domain, with interfaces that the learned potential PET-MAD proposed. The other methods are single points on that structure. The electrodes are strained onto the film, by amounts and in cells that can differ between members. An alloy is one ordered arrangement. A stack with an electrode of pure Fe, Co or Ni has collinear spin, and any other has no spin, even if it's magnetic. A barrier is the distance from the Fermi level to the film's band edge, extrapolated to its outermost cations along the straight line of the electrostatic potential at its middle's atoms, whose slope is the field. In a polar (001) fluorite that line is fitted with a tail from each face, which falls to 31% a plane, so its field is the one that the middle would have without the faces' distortions. The values with HSE06's edges are r²SCAN+rVV10's, moved by HSE06's shift of the edge in the film's bulk, so for one bulk their changes are r²SCAN+rVV10's own. These ideal interfaces miss our marks against measured ones, which are rough, oxidised and full of defects. Our 52 barriers with HSE06's edges are a mean of 0.6 eV (28%) off, counting three that we couldn't calculate as wholly wrong, and their changes between electrodes 0.47 eV (94%), with 71% of signs right. In GaN the Fermi level always came out too near the valence band, by up to 1.2 eV. In our own tests, HSE06 in the whole stack differed from its edges alone by a mean of 0.15 eV, and by up to 0.7 (25%). An electrode twice as thick moved two stacks' barriers by up to 0.07 eV (3%), and Quantum ESPRESSO matched VASP's PBEsol barriers to a mean of 0.01 eV (under 1%). Faces of nearly the same energy can have very different barriers, and the search can miss a lower one. Between HfO₂, Hf₀.₅Zr₀.₅O₂ and ZrO₂ on one electrode, beyond the usual shift between those films, 30% of the barriers differed by over 0.25 eV (14% of their mean), and the worst by 2.5 eV, which can reverse the change on switching. So such a difference may come from the face that was found, and not from the film or electrode."], "members": [{"member": "Pt(001)", "note": "Its cell has 16 Å², with an electrode strained by up to 1%.", "HSE06's edges on r²SCAN+rVV10's line-up": 1.21}, {"member": "RuO₂-ended SrRuO₃(001)", "note": "Its cell has 16 Å², with an electrode strained by up to 1%. It has doubts on spin, carriers that may spill into the film in r²SCAN+rVV10 and a band edge that may pin a lower method.", "HSE06's edges on r²SCAN+rVV10's line-up": 1.32}]}, {"quantity": "the electron barrier at the top electrode, with the polarisation pointing away from it, in eV", "methods_and_checks": ["Each is a shorted, periodic stack at 0 K, relaxed in r²SCAN+rVV10 in VASP from one domain, with interfaces that the learned potential PET-MAD proposed. The other methods are single points on that structure. The electrodes are strained onto the film, by amounts and in cells that can differ between members. An alloy is one ordered arrangement. A stack with an electrode of pure Fe, Co or Ni has collinear spin, and any other has no spin, even if it's magnetic. A barrier is the distance from the Fermi level to the film's band edge, extrapolated to its outermost cations along the straight line of the electrostatic potential at its middle's atoms, whose slope is the field. In a polar (001) fluorite that line is fitted with a tail from each face, which falls to 31% a plane, so its field is the one that the middle would have without the faces' distortions. These ideal interfaces miss our marks against measured ones, which are rough, oxidised and full of defects. Our 52 barriers with HSE06's edges are a mean of 0.6 eV (28%) off, counting three that we couldn't calculate as wholly wrong, and their changes between electrodes 0.47 eV (94%), with 71% of signs right. In GaN the Fermi level always came out too near the valence band, by up to 1.2 eV. In our own tests, HSE06 in the whole stack differed from its edges alone by a mean of 0.15 eV, and by up to 0.7 (25%). An electrode twice as thick moved two stacks' barriers by up to 0.07 eV (3%), and Quantum ESPRESSO matched VASP's PBEsol barriers to a mean of 0.01 eV (under 1%). Faces of nearly the same energy can have very different barriers, and the search can miss a lower one. Between HfO₂, Hf₀.₅Zr₀.₅O₂ and ZrO₂ on one electrode, beyond the usual shift between those films, 30% of the barriers differed by over 0.25 eV (14% of their mean), and the worst by 2.5 eV, which can reverse the change on switching. So such a difference may come from the face that was found, and not from the film or electrode."], "members": [{"member": "Pt(001)", "note": "Its cell has 16 Å², with an electrode strained by up to 1%.", "r²SCAN+rVV10": 0.82, "PBEsol": 0.67, "LDA": 0.64, "RPBE": 0.72, "TASK": 1.04}, {"member": "RuO₂-ended SrRuO₃(001)", "note": "Its cell has 16 Å², with an electrode strained by up to 1%. It has doubts on spin, carriers that may spill into the film in r²SCAN+rVV10 and a band edge that may pin a lower method.", "r²SCAN+rVV10": 0.93, "PBEsol": 0.65, "LDA": 0.62, "RPBE": 0.74, "TASK": 1.14}], "agreement": {"margin": 0.05, "all methods": {"on_each_member's_sign": {"agree": 2, "disagree": 0}, "on_each_pair's_order": {"agree": 0, "disagree": 0, "too_close_to_tell": 1}}, "PBEsol against r²SCAN+rVV10": {"on_each_member's_sign": {"agree": 2, "disagree": 0}, "on_each_pair's_order": {"agree": 0, "disagree": 0, "too_close_to_tell": 1}, "mean_difference": -0.215, "mean_absolute_difference_as_percent_of_the_mean_size": 24.6, "mean_absolute_difference_in_changes_between_members_as_percent_of_their_mean_size": 118.2}, "LDA against r²SCAN+rVV10": {"on_each_member's_sign": {"agree": 2, "disagree": 0}, "on_each_pair's_order": {"agree": 0, "disagree": 0, "too_close_to_tell": 1}, "mean_difference": -0.245, "mean_absolute_difference_as_percent_of_the_mean_size": 28.0, "mean_absolute_difference_in_changes_between_members_as_percent_of_their_mean_size": 118.2}, "RPBE against r²SCAN+rVV10": {"on_each_member's_sign": {"agree": 2, "disagree": 0}, "on_each_pair's_order": {"agree": 0, "disagree": 0, "too_close_to_tell": 1}, "mean_difference": -0.145, "mean_absolute_difference_as_percent_of_the_mean_size": 16.6, "mean_absolute_difference_in_changes_between_members_as_percent_of_their_mean_size": 81.8}, "TASK against r²SCAN+rVV10": {"on_each_member's_sign": {"agree": 2, "disagree": 0}, "on_each_pair's_order": {"agree": 1, "disagree": 0}, "mean_difference": 0.215, "mean_absolute_difference_as_percent_of_the_mean_size": 24.6, "mean_absolute_difference_in_changes_between_members_as_percent_of_their_mean_size": 9.1}}}, {"quantity": "the upward polarisation in the film's middle, as a share of the bulk's at the same strain, after relaxing from the upward state", "methods_and_checks": ["Each is a shorted, periodic stack at 0 K, relaxed in r²SCAN+rVV10 in VASP from one domain, with interfaces that the learned potential PET-MAD proposed. The other methods are single points on that structure. The electrodes are strained onto the film, by amounts and in cells that can differ between members. An alloy is one ordered arrangement. A stack with an electrode of pure Fe, Co or Ni has collinear spin, and any other has no spin, even if it's magnetic. The barriers' changes on switching also miss our mark. Eight are a mean of 0.7 eV (130%) from measured ones, which is worse than guessing no change. SrRuO₃'s screening length on BaTiO₃ is 2.1 and 3.4 times two measured ones. An electrode twice as thick moved two stacks' changes by 0.05 eV (14 and 10%). Faces of nearly the same energy can have very different barriers, and the search can miss a lower one. Between HfO₂, Hf₀.₅Zr₀.₅O₂ and ZrO₂ on one electrode, beyond the usual shift between those films, 30% of the barriers differed by over 0.25 eV (14% of their mean), and the worst by 2.5 eV, which can reverse the change on switching. So such a difference may come from the face that was found, and not from the film or electrode."], "members": [{"member": "Pt(001)", "note": "Its cell has 16 Å², with an electrode strained by up to 1%.", "r²SCAN+rVV10": 0.96}, {"member": "RuO₂-ended SrRuO₃(001)", "note": "Its cell has 16 Å², with an electrode strained by up to 1%. It has doubts on spin, carriers that may spill into the film in r²SCAN+rVV10 and a band edge that may pin a lower method.", "r²SCAN+rVV10": 0.65}]}, {"quantity": "the downward polarisation in the film's middle, as a share of the bulk's at the same strain, after relaxing from the downward state", "methods_and_checks": ["Each is a shorted, periodic stack at 0 K, relaxed in r²SCAN+rVV10 in VASP from one domain, with interfaces that the learned potential PET-MAD proposed. The other methods are single points on that structure. The electrodes are strained onto the film, by amounts and in cells that can differ between members. An alloy is one ordered arrangement. A stack with an electrode of pure Fe, Co or Ni has collinear spin, and any other has no spin, even if it's magnetic. The barriers' changes on switching also miss our mark. Eight are a mean of 0.7 eV (130%) from measured ones, which is worse than guessing no change. SrRuO₃'s screening length on BaTiO₃ is 2.1 and 3.4 times two measured ones. An electrode twice as thick moved two stacks' changes by 0.05 eV (14 and 10%). Faces of nearly the same energy can have very different barriers, and the search can miss a lower one. Between HfO₂, Hf₀.₅Zr₀.₅O₂ and ZrO₂ on one electrode, beyond the usual shift between those films, 30% of the barriers differed by over 0.25 eV (14% of their mean), and the worst by 2.5 eV, which can reverse the change on switching. So such a difference may come from the face that was found, and not from the film or electrode."], "members": [{"member": "Pt(001)", "note": "Its cell has 16 Å², with an electrode strained by up to 1%.", "r²SCAN+rVV10": 1.08}, {"member": "RuO₂-ended SrRuO₃(001)", "note": "Its cell has 16 Å², with an electrode strained by up to 1%. It has doubts on spin, carriers that may spill into the film in r²SCAN+rVV10 and a band edge that may pin a lower method.", "r²SCAN+rVV10": 0.72}]}, {"quantity": "the top electrode's electron barrier with the polarisation pointing away from it, less that with it pointing towards it, in eV", "methods_and_checks": ["Each is a shorted, periodic stack at 0 K, relaxed in r²SCAN+rVV10 in VASP from one domain, with interfaces that the learned potential PET-MAD proposed. The other methods are single points on that structure. The electrodes are strained onto the film, by amounts and in cells that can differ between members. An alloy is one ordered arrangement. A stack with an electrode of pure Fe, Co or Ni has collinear spin, and any other has no spin, even if it's magnetic. A barrier is the distance from the Fermi level to the film's band edge, extrapolated to its outermost cations along the straight line of the electrostatic potential at its middle's atoms, whose slope is the field. In a polar (001) fluorite that line is fitted with a tail from each face, which falls to 31% a plane, so its field is the one that the middle would have without the faces' distortions. A cubic electrode on a perovskite starts from one registry in both polarities, and otherwise each polarity has its own lowest interfaces. A change in their bonding can outweigh the imperfect screening, and reverse the sign. The barriers' changes on switching also miss our mark. Eight are a mean of 0.7 eV (130%) from measured ones, which is worse than guessing no change. SrRuO₃'s screening length on BaTiO₃ is 2.1 and 3.4 times two measured ones. An electrode twice as thick moved two stacks' changes by 0.05 eV (14 and 10%). Faces of nearly the same energy can have very different barriers, and the search can miss a lower one. Between HfO₂, Hf₀.₅Zr₀.₅O₂ and ZrO₂ on one electrode, beyond the usual shift between those films, 30% of the barriers differed by over 0.25 eV (14% of their mean), and the worst by 2.5 eV, which can reverse the change on switching. So such a difference may come from the face that was found, and not from the film or electrode."], "members": [{"member": "Pt(001)", "note": "Its cell has 16 Å², with an electrode strained by up to 1%.", "r²SCAN+rVV10": 0.23, "PBEsol": 0.25, "LDA": 0.27, "RPBE": 0.26, "TASK": 0.23}, {"member": "RuO₂-ended SrRuO₃(001)", "note": "Its cell has 16 Å², with an electrode strained by up to 1%. It has doubts on spin, carriers that may spill into the film in r²SCAN+rVV10 and a band edge that may pin a lower method.", "r²SCAN+rVV10": 0.57, "PBEsol": 0.53, "LDA": 0.53, "RPBE": 0.55, "TASK": 0.64}], "agreement": {"margin": 0.05, "all methods": {"on_each_member's_sign": {"agree": 2, "disagree": 0}, "on_each_pair's_order": {"agree": 1, "disagree": 0}}, "PBEsol against r²SCAN+rVV10": {"on_each_member's_sign": {"agree": 2, "disagree": 0}, "on_each_pair's_order": {"agree": 1, "disagree": 0}, "mean_difference": -0.01, "mean_absolute_difference_as_percent_of_the_mean_size": 7.5, "mean_absolute_difference_in_changes_between_members_as_percent_of_their_mean_size": 17.6}, "LDA against r²SCAN+rVV10": {"on_each_member's_sign": {"agree": 2, "disagree": 0}, "on_each_pair's_order": {"agree": 1, "disagree": 0}, "mean_difference": 0.0, "mean_absolute_difference_as_percent_of_the_mean_size": 10.0, "mean_absolute_difference_in_changes_between_members_as_percent_of_their_mean_size": 23.5}, "RPBE against r²SCAN+rVV10": {"on_each_member's_sign": {"agree": 2, "disagree": 0}, "on_each_pair's_order": {"agree": 1, "disagree": 0}, "mean_difference": 0.005, "mean_absolute_difference_as_percent_of_the_mean_size": 6.2, "mean_absolute_difference_in_changes_between_members_as_percent_of_their_mean_size": 14.7}, "TASK against r²SCAN+rVV10": {"on_each_member's_sign": {"agree": 2, "disagree": 0}, "on_each_pair's_order": {"agree": 1, "disagree": 0}, "mean_difference": 0.035, "mean_absolute_difference_as_percent_of_the_mean_size": 8.8, "mean_absolute_difference_in_changes_between_members_as_percent_of_their_mean_size": 20.6}}}, {"quantity": "the top electrode's effective screening length, in Å", "methods_and_checks": ["Each is a shorted, periodic stack at 0 K, relaxed in r²SCAN+rVV10 in VASP from one domain, with interfaces that the learned potential PET-MAD proposed. The other methods are single points on that structure. The electrodes are strained onto the film, by amounts and in cells that can differ between members. An alloy is one ordered arrangement. A stack with an electrode of pure Fe, Co or Ni has collinear spin, and any other has no spin, even if it's magnetic. A barrier is the distance from the Fermi level to the film's band edge, extrapolated to its outermost cations along the straight line of the electrostatic potential at its middle's atoms, whose slope is the field. In a polar (001) fluorite that line is fitted with a tail from each face, which falls to 31% a plane, so its field is the one that the middle would have without the faces' distortions. The effective screening length is ε₀ times the barrier's change on switching, over the displacement field's. A cubic electrode on a perovskite starts from one registry in both polarities, and otherwise each polarity has its own lowest interfaces. A change in their bonding can outweigh the imperfect screening, and reverse the sign. The barriers' changes on switching also miss our mark. Eight are a mean of 0.7 eV (130%) from measured ones, which is worse than guessing no change. SrRuO₃'s screening length on BaTiO₃ is 2.1 and 3.4 times two measured ones. An electrode twice as thick moved two stacks' changes by 0.05 eV (14 and 10%). Faces of nearly the same energy can have very different barriers, and the search can miss a lower one. Between HfO₂, Hf₀.₅Zr₀.₅O₂ and ZrO₂ on one electrode, beyond the usual shift between those films, 30% of the barriers differed by over 0.25 eV (14% of their mean), and the worst by 2.5 eV, which can reverse the change on switching. So such a difference may come from the face that was found, and not from the film or electrode."], "members": [{"member": "Pt(001)", "note": "Its cell has 16 Å², with an electrode strained by up to 1%.", "r²SCAN+rVV10": 0.029}, {"member": "RuO₂-ended SrRuO₃(001)", "note": "Its cell has 16 Å², with an electrode strained by up to 1%. It has doubts on spin, carriers that may spill into the film in r²SCAN+rVV10 and a band edge that may pin a lower method.", "r²SCAN+rVV10": 0.112}]}, {"quantity": "the built-in voltage, as the top's electron barrier less the bottom's at no displacement field, in V", "methods_and_checks": ["Each is a shorted, periodic stack at 0 K, relaxed in r²SCAN+rVV10 in VASP from one domain, with interfaces that the learned potential PET-MAD proposed. The other methods are single points on that structure. The electrodes are strained onto the film, by amounts and in cells that can differ between members. An alloy is one ordered arrangement. A stack with an electrode of pure Fe, Co or Ni has collinear spin, and any other has no spin, even if it's magnetic. A barrier is the distance from the Fermi level to the film's band edge, extrapolated to its outermost cations along the straight line of the electrostatic potential at its middle's atoms, whose slope is the field. In a polar (001) fluorite that line is fitted with a tail from each face, which falls to 31% a plane, so its field is the one that the middle would have without the faces' distortions. The four built-in voltages that we checked against measurements were a mean of 1.3 V (about 190%) off, and two had the wrong sign. Faces of nearly the same energy can have very different barriers, and the search can miss a lower one. Between HfO₂, Hf₀.₅Zr₀.₅O₂ and ZrO₂ on one electrode, beyond the usual shift between those films, 30% of the barriers differed by over 0.25 eV (14% of their mean), and the worst by 2.5 eV, which can reverse the change on switching. So such a difference may come from the face that was found, and not from the film or electrode."], "members": [{"member": "Pt(001)", "note": "Its cell has 16 Å², with an electrode strained by up to 1%.", "r²SCAN+rVV10": -0.17, "PBEsol": -0.17, "LDA": -0.15, "RPBE": -0.17, "TASK": -0.16}, {"member": "RuO₂-ended SrRuO₃(001)", "note": "Its cell has 16 Å², with an electrode strained by up to 1%. It has doubts on spin, carriers that may spill into the film in r²SCAN+rVV10 and a band edge that may pin a lower method.", "r²SCAN+rVV10": -0.07, "PBEsol": -0.06, "LDA": -0.06, "RPBE": -0.06, "TASK": -0.06}], "agreement": {"margin": 0.05, "all methods": {"on_each_member's_sign": {"agree": 2, "disagree": 0}, "on_each_pair's_order": {"agree": 1, "disagree": 0}}, "PBEsol against r²SCAN+rVV10": {"on_each_member's_sign": {"agree": 2, "disagree": 0}, "on_each_pair's_order": {"agree": 1, "disagree": 0}, "mean_difference": 0.005, "mean_absolute_difference_as_percent_of_the_mean_size": 4.2, "mean_absolute_difference_in_changes_between_members_as_percent_of_their_mean_size": 10.0}, "LDA against r²SCAN+rVV10": {"on_each_member's_sign": {"agree": 2, "disagree": 0}, "on_each_pair's_order": {"agree": 1, "disagree": 0}, "mean_difference": 0.015, "mean_absolute_difference_as_percent_of_the_mean_size": 12.5, "mean_absolute_difference_in_changes_between_members_as_percent_of_their_mean_size": 10.0}, "RPBE against r²SCAN+rVV10": {"on_each_member's_sign": {"agree": 2, "disagree": 0}, "on_each_pair's_order": {"agree": 1, "disagree": 0}, "mean_difference": 0.005, "mean_absolute_difference_as_percent_of_the_mean_size": 4.2, "mean_absolute_difference_in_changes_between_members_as_percent_of_their_mean_size": 10.0}, "TASK against r²SCAN+rVV10": {"on_each_member's_sign": {"agree": 2, "disagree": 0}, "on_each_pair's_order": {"agree": 1, "disagree": 0}, "mean_difference": 0.01, "mean_absolute_difference_as_percent_of_the_mean_size": 8.3, "mean_absolute_difference_in_changes_between_members_as_percent_of_their_mean_size": 0.0}}}, {"quantity": "the energy polarised upwards less downwards, in J/m²", "methods_and_checks": ["Each is a shorted, periodic stack at 0 K, relaxed in r²SCAN+rVV10 in VASP from one domain, with interfaces that the learned potential PET-MAD proposed. The other methods are single points on that structure. The electrodes are strained onto the film, by amounts and in cells that can differ between members. An alloy is one ordered arrangement. A stack with an electrode of pure Fe, Co or Ni has collinear spin, and any other has no spin, even if it's magnetic. These energies have no measured values to be checked against. Faces of nearly the same energy can have very different barriers, and the search can miss a lower one. Between HfO₂, Hf₀.₅Zr₀.₅O₂ and ZrO₂ on one electrode, beyond the usual shift between those films, 30% of the barriers differed by over 0.25 eV (14% of their mean), and the worst by 2.5 eV, which can reverse the change on switching. So such a difference may come from the face that was found, and not from the film or electrode."], "members": [{"member": "Pt(001)", "note": "Its cell has 16 Å², with an electrode strained by up to 1%.", "r²SCAN+rVV10": 0.37, "PBEsol": 0.34, "LDA": 0.27, "RPBE": 0.55}, {"member": "RuO₂-ended SrRuO₃(001)", "note": "Its cell has 16 Å², with an electrode strained by up to 1%. It has doubts on spin, carriers that may spill into the film in r²SCAN+rVV10 and a band edge that may pin a lower method.", "r²SCAN+rVV10": 0.04, "PBEsol": 0.03, "LDA": 0.03, "RPBE": 0.04}], "agreement": {"margin": 0.03, "all methods": {"on_each_member's_sign": {"agree": 1, "disagree": 0, "too_close_to_tell": 1}, "on_each_pair's_order": {"agree": 1, "disagree": 0}}, "PBEsol against r²SCAN+rVV10": {"on_each_member's_sign": {"agree": 1, "disagree": 0, "too_close_to_tell": 1}, "on_each_pair's_order": {"agree": 1, "disagree": 0}, "mean_difference": -0.02, "mean_absolute_difference_as_percent_of_the_mean_size": 9.8, "mean_absolute_difference_in_changes_between_members_as_percent_of_their_mean_size": 6.1}, "LDA against r²SCAN+rVV10": {"on_each_member's_sign": {"agree": 1, "disagree": 0, "too_close_to_tell": 1}, "on_each_pair's_order": {"agree": 1, "disagree": 0}, "mean_difference": -0.055, "mean_absolute_difference_as_percent_of_the_mean_size": 26.8, "mean_absolute_difference_in_changes_between_members_as_percent_of_their_mean_size": 27.3}, "RPBE against r²SCAN+rVV10": {"on_each_member's_sign": {"agree": 2, "disagree": 0}, "on_each_pair's_order": {"agree": 1, "disagree": 0}, "mean_difference": 0.09, "mean_absolute_difference_as_percent_of_the_mean_size": 43.9, "mean_absolute_difference_in_changes_between_members_as_percent_of_their_mean_size": 54.5}}}]}